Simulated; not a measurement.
{"formula": "CsTl(HF2)2", "space_group": "I422", "property": "electric field gradients and quadrupole couplings", "method": {"name": "r²SCAN", "program": "dft", "known_error": "In our tests on 74 crystals, 83 quadrupole couplings of various elements lay typically 10% from the measured ones, and within 25% four times in five, though small ones can be far off."}, "notes": ["The gradients are for atoms at rest. Vzz is the tensor's principal value of largest size. A coupling is the size of eQVzz/h, for the isotope's tabulated quadrupole moment Q (Stone, IAEA, INDC(NDS)-0833, 2021).", "Spin–orbit coupling is left out, which can move the gradients at and beside Tl. In our tests it moved some heavy elements' by next to nothing, and Bi's in Bi₂Se₃ by over half.", "We haven't compared a gradient at Tl with measurement, so the known error doesn't cover it.", "Our tests had no ²H.", "The remaining notes are on the crystal's structure and ground state.", "Without spin–orbit coupling, the gap in r²SCAN of a halide of Tl or Pb is typically about 10% too narrow.", "With spin–orbit coupling a gap in r²SCAN is usually too narrow, so it needn't be nearer the real one than the gap without."], "values": {"sites": {"Cs": {"Vzz_1e21_V_per_m2": -3.57, "asymmetry": 0.0, "Vzz_axis": "along c", "isotope": "133Cs", "quadrupole_coupling_size_MHz": 0.296, "highest_NQR_line_MHz": 0.063}, "Tl": {"Vzz_1e21_V_per_m2": -2.34, "asymmetry": 0.0}, "H": {"Vzz_1e21_V_per_m2": 0.79, "asymmetry": 0.04, "isotope": "2H", "quadrupole_coupling_size_MHz": 0.055, "highest_NQR_line_MHz": 0.041}, "F": {"Vzz_1e21_V_per_m2": 9.77, "asymmetry": 0.29}}}, "structure": {"cell": {"a": 5.962, "c": 7.569}, "sites": [["Cs", "2a", 0, 0, 0], ["Tl", "2b", 0, 0, 0.5], ["H", "4d", 0, 0.5, 0.25], ["F", "8j", 0.1351, 0.6351, 0.25]], "relaxed_in": "r²SCAN", "starting_structure": "a calculated one from the Open Quantum Materials Database"}, "ground_state": {"method": "r²SCAN", "program": "dft", "energy_above_hull_meV_per_atom": 15, "magnetic_order": "none"}, "run_times": {"this_property": ["r²SCAN single point with electric field gradients (8 atoms, 7×7×7 k-mesh): 13 s on 4 vCPUs (Intel Xeon)."]}}